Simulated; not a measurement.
{"formula": "Sr2Ca6PtAg", "space_group": "Fm-3m", "property": "optical response and colour of a metal", "method": {"name": "r²SCAN", "program": "dft", "known_error": "In our tests on 21 metals, its reflectance near 633 nm missed the measured one by 4 percentage points in the median, but by 19 to 28 in copper, TiN and AuAl₂, and in an earlier test by 38 in VN."}, "notes": ["The spectrum is that of independent particles, without local fields or spin–orbit coupling. The free electrons' damping isn't calculated, but taken as 0.1 eV. The transitions between bands are smeared by 0.1 eV, and their lifetimes, which would smooth peaks and dips, are left out.", "A reflectance is a flat surface's at normal incidence, and the colour is that of its mirror reflection in daylight. They and ε are means over polarisations. The film is free-standing and has that mean ε, and the sunlight is AM1.5G. The sphere is far smaller than the wavelength, and a value for a range is a mean over photon energy.", "These are the figures of the magnetic order that is given, and can change much with that order. The plasma energy and colour can be far off if the moments are false.", "The lowest plasmon is taken as the first energy at which ε₁ rises through zero with an ε₂ under 2, or under 5 if that zero is sharp. The strongest peak of energy loss can lie far higher.", "The remaining notes are on the crystal's structure and ground state.", "r²SCAN can give a metal moments that are too large, or that the real one lacks, and can choose the wrong order."], "structure": {"cell": {"a": 11.66}, "sites": [["Sr", "8c", 0.25, 0.25, 0.25], ["Ca", "24e", 0.2422, 0, 0], ["Pt", "4a", 0, 0, 0], ["Ag", "4b", 0.5, 0.5, 0.5]], "relaxed_in": "r²SCAN", "starting_structure": "a calculated one from the Alexandria database"}, "values": {"unscreened_plasma_energy_of_free_electrons_eV": 3.32, "lowest_plasmon_eV": 4.3, "interband_onset_eV": null, "width_of_clear_window_above_plasmon_eV": 0.0, "reflectance_percent": {"450 nm": 57, "550 nm": 64, "633 nm": 64, "650 nm": 64}, "permittivity_at_633_nm": {"ε1": -7.5, "ε2": 7.8}, "interband_ε2": {"0.5 eV": 32, "0.75 eV": 25, "1 eV": 25, "1.25 eV": 24, "1.5 eV": 14, "2 eV": 7.4, "3 eV": 2.7, "5 eV": 2.3}, "plasmonic_quality_−ε1/ε2_at_633_nm": 0.96, "colour_CIELAB": {"L*": 83, "a*": 0, "b*": 6, "C*": 6}, "sunlight_absorbed_by_an_opaque_piece_percent": 36, "daylight_through_a_10_nm_film_percent": 53, "absorption_of_a_small_sphere_in_water_um2_per_um3": {"400 to 700 nm": 58, "700 to 1350 nm": 7.1}, "mean_interband_ε2_from_800_to_2500_nm": 24}, "ground_state": {"method": "r²SCAN", "program": "dft", "energy_above_hull_meV_per_atom": 37, "magnetic_order": "ferromagnetic"}, "notes_on_the_results": {"notes": ["With the transitions between bands, the lowest plasmon lies at 4.30 eV, where the mean ε₁ rises through zero and ε₂, with the free electrons' part, is 1.5.", "Up to 8 eV, the mean ε₂ of the transitions between bands has local peaks of 3.0 at 6.0 eV and 1.9 at 7.8 eV. It is already over 1 at 0.3 eV, the lowest energy that is looked at, so no onset is given. It is over 1 at the plasmon, so no clear window, in which it would stay under 1, opens there.", "Between 0.5 and 5 eV, a small sphere of it in water absorbs with its most prominent peak at 2.83 eV, where its cross-section for each volume is 102 μm² per μm³ and ε is −3.0 + 2.9i. The sphere's plasmon needs ε₁ near −3.5 and a small ε₂."]}, "run_times": {"this_property": ["r²SCAN single point with independent-particle optics (10 atoms, 6×6×6 k-mesh, 211 bands, k·p interpolation between the k-points, spin-polarised): 2.5 min on 4 vCPUs (AMD EPYC)."]}}